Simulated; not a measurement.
{"formula": "TiNiRuZn", "space_group": "Pmmm", "property": "plasma frequency and Fermi velocity", "method": {"name": "r²SCAN", "program": "The DFT code and BoltzTraP2 26.3.1", "known_error": "In our tests on 28 metals, its plasma frequencies missed the measured ones by 13% in the median and were mostly too high, most of all in the magnets Fe and FeSn, at 1.7 and 2.6 times the measured."}, "notes": ["BoltzTraP2 interpolated the bands from 4320 irreducible k-points. The sums over the Fermi surface are at 300 K, without spin–orbit coupling. The plasma frequency is Drude's, unscreened. All electrons are taken to have one mean free path λ, which isn't calculated. Correlations that make electrons heavier are left out."], "values": {"plasma_frequency_eV": 2.79, "rms_fermi_velocity_1e5_m_per_s": 4.44, "resistivity_times_mean_free_path_1e-16_ohm_m2": 30.1, "lowest_plasma_frequency_eV": 2.45, "highest_plasma_frequency_eV": 3.34, "resistivity_times_mean_free_path_along_best_axis_1e-16_ohm_m2": 22.1, "resistivity_times_mean_free_path_along_worst_axis_1e-16_ohm_m2": 38.0}, "structure": {"cell": {"a": 3.205, "b": 3.924, "c": 4.135}, "sites": [["Ti", "1a", 0, 0, 0], ["Ni", "1d", 0.5, 0, 0.5], ["Ru", "1f", 0.5, 0.5, 0], ["Zn", "1g", 0, 0.5, 0.5]], "relaxed_in": "r²SCAN", "starting_structure": "a calculated one from the Alexandria database"}, "ground_state": {"method": "r²SCAN", "program": "dft", "energy_above_hull_meV_per_atom": 78, "magnetic_order": "none"}, "notes_on_the_results": {"notes": ["The plasma frequency is 3.34 eV along a, 2.50 along b and 2.45 along c, with a root mean square of 2.79. On their own k-mesh, these sums have 0.20 states per eV and atom at the Fermi level.", "The resistivity times λ is 22.1 × 10⁻¹⁶ Ω m² along a, 35.4 along c and 38.0 along b, with a harmonic mean of 30.1."]}, "run_times": {"this_property": ["r²SCAN single point with band energies, 5 runs (4 atoms, 864 k-points): from 7 s (bands at 240 k-points) to 17 s (bands at 320 k-points) on 4 vCPUs, summing to 52 s.", "r²SCAN single point with band energies, 3 runs (4 atoms, 864 k-points): from 6 s (bands at 1,584 k-points) to 6 s (bands at 2,160 k-points) on 16 vCPUs (AMD EPYC), summing to 18 s.", "BoltzTraP2, band interpolation and Boltzmann transport, 3 runs (4 atoms, 4 bands): from 5 s (240 irreducible k-points) to 14 s (1,584 irreducible k-points) on 4 vCPUs (Intel Xeon), summing to 25 s.", "BoltzTraP2, band interpolation and Boltzmann transport (4 atoms, 4 bands, 4,320 irreducible k-points): 53 s on 32 vCPUs (AMD EPYC).", "Together these used 38 vCPU-minutes."]}}